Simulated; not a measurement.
{"material": "amorphous SiO₂/largely crystalline HfO₂ with an oxide layer of 75% Nb and 25% Be", "family": "dipole layers between amorphous silica and largely crystalline hafnia", "design": {"dopant": "Nb", "codopant": "Be", "share": 25}, "added_cations_1e14_per_cm2": {"Be": 1.81, "Nb": 5.44}, "method": "Learned potentials made this structure. NEP89 quenched the two films, and PET-MAD relaxed them, and then, with every mass set to 25 u, melted the middle of the stack at 5000 K, held it at 3200 K for 4.5 ps, cooled it to 1400 K in 9 ps and then to 100 K, and relaxed it. r²SCAN at 500 eV (PAW, Γ point, dipole correction) then relaxed it for up to 12 steps, towards 0.12 eV/Å. Atoms tagged 0 stayed where the potentials put them, and those tagged 2 moved as one body. The undoped stacks' and crystalline oxides' values were calculated beforehand in the DFT code, with the same PAW files. A threshold shift is the vacuum step of a blank, which is the same stack with a layer of HfO₂, less this stack's.", "check_against_measurements": "This method missed its check: for six elements, differences between mean shifts were 0.32 V off, where 0.25 was allowed and predicting no change gives 0.44. That supports a large change's direction, and not its size. The other quantities are unchecked. No measured shift was compared for Be. No measured shift was compared for Nb.", "limits": "There is no silicon channel, gate metal or fixed charge, and the layer was put at the interface by hand. The potentials have no explicit long-range electrostatics. PET-MAD's energies favour large dipoles more than r²SCAN's do, so it probably exaggerates differences between layers. The slab's free faces can set its gap. The melt's height is fixed by an assumed volume for each oxide, which the added thickness mostly repeats.", "note": "This is one small glass. Its step scatters from glass to glass by 0.6 to 1.2 V, depending on the layer, so only the mean of many is a prediction. A state's shares are as the DFT code divides it among the atoms, and another division would give other shares.", "zero_of_the_shifts": "The blank only adds HfO₂ to HfO₂, which should shift nothing, yet its vacuum step lies 0.26 ± 0.05 V from that of the stack with no layer, for an unknown cause. So the zero of these shifts is unsure by about that much, and those from the blank were mostly more negative than the measured ones. This layer's mean shift is negative from the blank and positive from the stack with no layer, so the calculation doesn't show which way it moves a threshold.", "threshold_shift_of_all_cells_V": {"mean": -0.161, "standard_error": 0.064, "cells": 128, "mean_from_the_stack_with_no_layer": 0.104}, "r2SCAN": {"vacuum_step_hafnia_less_silica_eV": -1.845, "slab_gap_eV": 3.186, "highest_filled_state_shares": {"Si": 0.04, "O": 0.93, "Hf": 0.0, "Nb": 0.0, "Be": 0.02}, "lowest_empty_state_shares": {"Si": 0.0, "O": 0.27, "Hf": 0.02, "Nb": 0.71, "Be": 0.0}, "threshold_shift_V": -0.247, "largest_force_left_eV_per_angstrom": 0.108, "dopants": {"Be": {"effective_coordination_number": 3.52, "oxygen_bond_angstrom": 1.631, "share_of_its_oxygens_on_Si": 0.33, "share_of_its_oxygens_on_Hf": 0.17}, "Nb": {"effective_coordination_number": 4.77, "oxygen_bond_angstrom": 1.932, "share_of_its_oxygens_on_Si": 0.08, "share_of_its_oxygens_on_Hf": 0.69}}, "Si_O_Si_bridges": 45, "oxygens_on_one_Si": 6, "O_O_bonds": 0}, "structure_from_the_learned_potentials": {"cell_angstrom": [10.5, 10.5, 29.0], "elements": "Si O Si Si Si O O O O Si O O Si O O O O O Si O O Si O O Si Si O Si O Si O O O O Si O O Si O Si O O O Si Si O Si Si Si O Si O O O Si O O O O O O O O Si O O O O O Si O O O Hf Hf Hf Hf Hf Hf O Hf O Hf O O O O O Hf Hf O O O O Hf O O O Hf O O O O O Hf O O O O Hf Hf Hf Hf O O O O O O O O Hf O Hf O O O Hf O O O O Hf O O O O Hf O Hf O O Hf O O Nb O O Be O O Nb O O O O O O O O Nb Nb O O Nb Nb O O Be", "tags": "1111011000111011111000110010011000100100011110010011110001100100001101111212212111112121222112222111121212112122121122111121122111221122222212221111111111111111111111111", "positions_angstrom": [[9.285, 8.875, 11.666], [8.459, 10.266, 11.769], [5.371, 8.57, 11.033], [2.278, 7.275, 9.38], [8.864, 7.868, 6.27], [10.163, 1.96, 11.654], [1.529, 6.008, 10.075], [5.533, 2.681, 6.608], [7.373, 4.471, 5.968], [2.384, 2.802, 8.823], [2.63, 9.226, 13.019], [9.25, 3.964, 10.215], [4.644, 5.667, 11.586], [10.433, 10.126, 8.499], [4.655, 9.857, 10.36], [8.68, 1.23, 9.654], [9.146, 8.127, 10.236], [3.193, 1.589, 9.577], [7.92, 7.534, 9.346], [9.747, 3.645, 5.319], [7.304, 3.575, 8.412], [9.928, 2.061, 5.699], [4.454, 7.265, 11.224], [0.298, 9.309, 11.917], [4.35, 5.27, 8.728], [6.373, 3.944, 7.118], [2.282, 8.467, 10.475], [0.784, 9.171, 7.487], [3.167, 4.187, 8.608], [1.665, 5.613, 11.658], [9.923, 9.073, 15.18], [6.188, 0.344, 5.589], [8.029, 0.079, 7.434], [1.421, 7.861, 8.172], [0.066, 3.34, 10.905], [2.064, 2.247, 7.36], [4.922, 0.519, 7.942], [6.001, 2.123, 11.939], [10.311, 8.581, 6.35], [8.949, 4.845, 6.101], [3.718, 6.763, 8.807], [0.662, 4.395, 11.975], [4.276, 4.51, 14.983], [8.484, 4.564, 8.957], [4.607, 0.788, 9.546], [1.906, 10.106, 6.803], [2.13, 1.106, 6.227], [8.735, 1.286, 11.268], [5.07, 1.144, 6.442], [5.334, 5.141, 7.459], [5.868, 10.035, 13.753], [5.763, 8.737, 12.684], [5.592, 1.758, 10.392], [7.818, 5.939, 9.488], [7.746, 10.481, 5.829], [3.649, 1.097, 5.643], [9.071, 6.394, 5.595], [5.117, 5.02, 10.163], [5.342, 3.374, 12.628], [9.815, 1.931, 7.328], [0.899, 1.515, 5.228], [5.687, 0.817, 12.859], [9.45, 4.824, 7.658], [9.256, 0.728, 8.267], [8.181, 7.773, 7.755], [7.981, 8.925, 5.389], [3.166, 5.115, 11.957], [7.62, 2.24, 11.894], [8.751, 1.072, 5.112], [1.68, 8.492, 11.978], [6.613, 8.214, 10.041], [1.081, 3.051, 9.702], [5.413, 9.08, 20.023], [7.089, 9.14, 23.459], [5.484, 7.552, 18.493], [8.839, 6.556, 22.36], [5.336, 1.304, 22.358], [3.477, 4.926, 19.7], [5.337, 6.553, 22.361], [1.288, 3.214, 16.616], [7.023, 4.808, 19.757], [8.673, 7.171, 16.369], [8.598, 2.264, 18.264], [4.032, 7.321, 14.593], [1.836, 10.434, 23.829], [6.725, 3.401, 18.174], [0.092, 5.147, 21.881], [1.837, 6.28, 20.18], [0.088, 9.142, 23.46], [1.837, 6.554, 22.365], [0.084, 10.396, 21.876], [1.885, 1.04, 20.274], [5.256, 3.705, 20.153], [3.586, 10.391, 21.874], [0.088, 3.89, 23.462], [7.089, 2.417, 22.07], [1.835, 2.74, 23.885], [5.298, 6.267, 20.053], [8.825, 7.461, 18.498], [1.938, 8.408, 16.456], [3.747, 3.399, 18.212], [8.839, 7.991, 23.887], [8.637, 3.681, 19.946], [5.337, 10.432, 23.831], [7.181, 10.092, 19.76], [0.089, 7.672, 22.07], [6.779, 4.342, 14.939], [0.138, 5.818, 18.082], [8.836, 10.433, 23.835], [3.591, 10.05, 19.775], [8.839, 1.304, 22.36], [3.588, 9.14, 23.458], [0.153, 10.128, 19.778], [1.837, 7.994, 23.888], [7.307, 9.814, 14.51], [3.69, 8.475, 18.373], [7.09, 10.39, 21.874], [3.587, 7.666, 22.073], [1.806, 8.938, 19.963], [1.152, 0.372, 18.1], [8.897, 6.221, 20.17], [2.98, 9.232, 14.93], [0.087, 2.424, 22.067], [1.97, 2.247, 18.453], [1.9, 3.728, 19.953], [7.089, 7.667, 22.071], [8.835, 5.182, 23.832], [1.839, 7.563, 18.389], [6.854, 0.986, 18.311], [1.645, 0.272, 15.361], [5.338, 2.74, 23.884], [3.584, 5.139, 21.878], [10.5, 4.61, 19.841], [7.163, 8.632, 18.218], [7.085, 5.141, 21.876], [3.587, 2.417, 22.071], [5.336, 5.182, 23.834], [3.586, 3.889, 23.462], [8.839, 2.741, 23.887], [1.835, 1.306, 22.356], [8.893, 3.968, 17.035], [5.338, 7.991, 23.885], [7.088, 3.888, 23.46], [1.837, 5.183, 23.841], [8.904, 8.948, 19.99], [7.832, 5.288, 16.025], [8.899, 0.977, 20.032], [9.425, 0.859, 16.921], [5.532, 4.349, 13.835], [5.544, 5.779, 12.934], [4.784, 9.981, 14.935], [5.266, 2.27, 18.795], [7.312, 5.989, 18.126], [10.476, 8.659, 18.071], [3.788, 0.952, 18.298], [1.68, 5.77, 15.614], [0.025, 2.812, 18.774], [1.344, 6.967, 12.484], [5.313, 1.078, 20.301], [5.195, 6.489, 16.828], [0.318, 10.151, 16.464], [0.335, 4.746, 16.361], [8.772, 7.889, 12.866], [3.011, 5.916, 17.931], [3.67, 5.919, 15.86], [8.3, 8.231, 14.665], [6.822, 7.02, 14.738], [9.494, 5.134, 15.017], [5.511, 7.071, 13.83]]}, "structure_after_r2SCAN": {"cell_angstrom": [10.5, 10.5, 29.0], "elements": "Si O Si Si Si O O O O Si O O Si O O O O O Si O O Si O O Si Si O Si O Si O O O O Si O O Si O Si O O O Si Si O Si Si Si O Si O O O Si O O O O O O O O Si O O O O O Si O O O Hf Hf Hf Hf Hf Hf O Hf O Hf O O O O O Hf Hf O O O O Hf O O O Hf O O O O O Hf O O O O Hf Hf Hf Hf O O O O O O O O Hf O Hf O O O Hf O O O O Hf O O O O Hf O Hf O O Hf O O Nb O O Be O O Nb O O O O O O O O Nb Nb O O Nb Nb O O Be", "tags": "1111011000111011111000110010011000100100011110010011110001100100001101111212212111112121222112222111121212112122121122111121122111221122222212221111111111111111111111111", "positions_angstrom": [[9.375, 8.919, 11.584], [8.529, 10.293, 11.734], [5.436, 8.606, 11.007], [2.288, 7.278, 9.362], [8.864, 7.868, 6.27], [10.206, 1.996, 11.679], [1.535, 6.032, 10.082], [5.533, 2.681, 6.608], [7.373, 4.471, 5.968], [2.384, 2.802, 8.823], [2.764, 9.276, 12.908], [9.281, 3.979, 10.214], [4.692, 5.712, 11.555], [10.433, 10.126, 8.499], [4.708, 9.896, 10.366], [8.718, 1.269, 9.651], [9.212, 8.153, 10.173], [3.219, 1.61, 9.584], [7.961, 7.534, 9.338], [9.747, 3.645, 5.319], [7.304, 3.575, 8.412], [9.928, 2.061, 5.699], [4.516, 7.31, 11.21], [0.383, 9.368, 11.846], [4.35, 5.27, 8.728], [6.373, 3.944, 7.118], [2.35, 8.488, 10.424], [0.784, 9.171, 7.487], [3.167, 4.187, 8.608], [1.705, 5.658, 11.662], [10.132, 9.114, 14.972], [6.188, 0.344, 5.589], [8.029, 0.079, 7.434], [1.421, 7.861, 8.172], [0.097, 3.376, 10.92], [2.064, 2.247, 7.36], [4.922, 0.519, 7.942], [6.061, 2.15, 11.877], [10.311, 8.581, 6.35], [8.949, 4.845, 6.101], [3.718, 6.763, 8.807], [0.703, 4.438, 11.982], [4.37, 4.512, 14.838], [8.491, 4.562, 8.96], [4.633, 0.813, 9.535], [1.906, 10.106, 6.803], [2.13, 1.106, 6.227], [8.79, 1.325, 11.26], [5.07, 1.144, 6.442], [5.334, 5.141, 7.459], [6.03, 10.072, 13.696], [5.89, 8.759, 12.646], [5.653, 1.784, 10.336], [7.844, 5.943, 9.507], [7.746, 10.481, 5.829], [3.649, 1.097, 5.643], [9.071, 6.394, 5.595], [5.14, 5.037, 10.144], [5.375, 3.391, 12.55], [9.815, 1.931, 7.328], [0.899, 1.515, 5.228], [5.782, 0.838, 12.797], [9.45, 4.824, 7.658], [9.256, 0.728, 8.267], [8.181, 7.773, 7.755], [7.981, 8.925, 5.389], [3.215, 5.179, 11.958], [7.675, 2.286, 11.873], [8.751, 1.072, 5.112], [1.758, 8.541, 11.922], [6.668, 8.245, 10.016], [1.1, 3.056, 9.72], [5.624, 9.117, 19.79], [7.315, 9.168, 23.224], [5.702, 7.591, 18.274], [9.065, 6.584, 22.125], [5.562, 1.332, 22.123], [3.688, 4.959, 19.473], [5.562, 6.581, 22.126], [1.463, 3.328, 16.42], [7.23, 4.833, 19.531], [8.91, 7.221, 16.204], [8.811, 2.319, 18.022], [4.224, 7.378, 14.477], [2.061, 10.462, 23.594], [6.922, 3.463, 17.928], [0.318, 5.175, 21.646], [2.073, 6.325, 19.967], [0.314, 9.17, 23.225], [2.062, 6.582, 22.13], [0.31, 10.424, 21.641], [2.118, 1.084, 20.038], [5.476, 3.719, 19.935], [3.811, 10.419, 21.639], [0.314, 3.918, 23.227], [7.314, 2.445, 21.835], [2.061, 2.768, 23.65], [5.516, 6.295, 19.824], [9.046, 7.505, 18.304], [2.103, 8.479, 16.277], [3.968, 3.452, 17.984], [9.064, 8.019, 23.652], [8.839, 3.71, 19.724], [5.562, 10.46, 23.596], [7.391, 10.131, 19.527], [0.314, 7.7, 21.835], [6.888, 4.343, 14.821], [0.347, 5.877, 17.877], [9.061, 10.461, 23.6], [3.791, 10.091, 19.54], [9.064, 1.332, 22.125], [3.814, 9.168, 23.223], [0.352, 10.192, 19.548], [2.063, 8.022, 23.654], [7.478, 9.858, 14.427], [3.892, 8.504, 18.153], [7.315, 10.418, 21.639], [3.812, 7.694, 21.838], [2.006, 8.991, 19.748], [1.385, 0.418, 17.875], [9.118, 6.246, 19.955], [3.177, 9.277, 14.793], [0.313, 2.452, 21.832], [2.178, 2.305, 18.208], [2.111, 3.772, 19.715], [7.314, 7.695, 21.836], [9.06, 5.21, 23.597], [2.026, 7.612, 18.199], [7.065, 1.04, 18.088], [1.853, 0.343, 15.162], [5.563, 2.768, 23.649], [3.809, 5.167, 21.643], [10.703, 4.633, 19.615], [7.375, 8.675, 17.995], [7.311, 5.169, 21.641], [3.812, 2.445, 21.836], [5.561, 5.21, 23.599], [3.812, 3.917, 23.227], [9.065, 2.769, 23.652], [2.06, 1.334, 22.121], [9.112, 4.049, 16.859], [5.564, 8.019, 23.65], [7.313, 3.916, 23.225], [2.063, 5.211, 23.606], [9.111, 8.986, 19.786], [7.949, 5.348, 15.838], [9.109, 1.015, 19.802], [9.636, 0.897, 16.727], [5.633, 4.365, 13.733], [5.663, 5.798, 12.852], [4.969, 10.036, 14.901], [5.482, 2.304, 18.565], [7.517, 6.044, 17.922], [10.676, 8.721, 17.876], [4.013, 0.992, 18.061], [1.823, 5.879, 15.408], [0.234, 2.819, 18.582], [1.41, 7.033, 12.469], [5.53, 1.107, 20.064], [5.387, 6.448, 16.658], [0.535, 10.2, 16.251], [0.478, 4.835, 16.126], [8.878, 7.9, 12.756], [3.173, 5.949, 17.717], [3.818, 5.944, 15.703], [8.49, 8.278, 14.553], [7.022, 7.022, 14.626], [9.587, 5.192, 14.8], [5.694, 7.115, 13.719]]}, "run_times": ["melt and quench of 2 cells with the learned potential PET-MAD, 64 runs (169 atoms): 3,645 to 6,798 s each on 4 vCPUs (AMD EPYC).", "r²SCAN relaxation, 128 runs (169 atoms): 113 to 1,267 s each on 16 vCPUs (AMD EPYC, Intel Xeon).", "HSE06 single point, 4 runs (169 atoms): 490 to 841 s each on 16 vCPUs (AMD EPYC, Intel Xeon)."]}